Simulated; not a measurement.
{"formula": "PrBi2O4I", "space_group": "P4/mmm", "property": "orbital make-up of the electronic states", "method": {"name": "r²SCAN, with Löwdin's projections of the states", "program": "our DFT code", "known_error": "In our tests on 61 crystals, our DFT code and VASP agreed within 0.05 eV on a centre and 1 point on a share nine times in ten, but another choice of orbitals often changes a share by 10 to 60% of itself, and typically moves a centre by 0.1 eV, or by 0.3 for an early metal's d and 0.7 for a metal's p."}, "notes": ["Our DFT code projects the states on free atoms' orbitals, made orthogonal by Löwdin's method, and our own script averages over energy, so counts and shares are approximate.", "A shell's centre is the mean energy of the middle 80% of its filled states, over all its element's atoms, and its marks are the means around their 10% and 90% points. Its count includes its share of the bonds, so a formally empty shell has one too.", "What a shell has below the lowest energy that is counted, as in the 2s bands of N, O and F, is left out, so its count can be short.", "Energies are from the valence-band top, and states are counted down to −12 eV, or −17 for Bi 6s. A shell may have gaps between its marks, so its centre is a mean and needn't be a level. Weight in a distant band can pull a mark far out, and the centre too.", "The shares of the highest filled and the lowest empty state are means over any states that are degenerate with them. Those within 0.3 eV can differ, since a flatter band nearby can outweigh that state.", "The rest of the states lies in shells that aren't named, such as most elements' outer s, or in no orbital, as between the atoms. Most metals' empty p shells aren't projected on, so their neighbours' counts and shares take in part of that weight.", "The d shell of Pr is wide enough to take in part of the neighbours' states, so its weight in the filled states can be too high.", "These states are calculated without spin–orbit coupling, which would split Bi 6p and I 5p.", "The remaining notes are on the crystal's structure and ground state.", "Pr is calculated as trivalent, with its 4f electrons held in the core, so their moment and levels are left out. Its PAW file is pslibrary's, regenerated with an added f projector that was set by agreement with VASP.", "Pr's filled 4f level can really lie above the anions' bands, and narrow the gap greatly.", "The gap in r²SCAN is typically 20 to 30% too narrow, by our tests.", "With spin–orbit coupling a gap in r²SCAN is usually too narrow, so it needn't be nearer the real one than the gap without.", "The ground state's values with spin–orbit coupling are our DFT code's without it, plus the changes that VASP finds in r²SCAN, since our DFT code can't add it with our PAW files that hold 4f electrons in the core."], "caution": "The crystal's structure or ground state is in some doubt; see the notes after the results.", "structure": {"cell": {"a": 3.993, "c": 9.766}, "sites": [["Pr", "1a", 0, 0, 0], ["Bi", "2h", 0.5, 0.5, 0.2598], ["O", "4i", 0, 0.5, 0.1519], ["I", "1b", 0, 0, 0.5]], "relaxed_in": "r²SCAN", "starting_structure": "a measured one from the Crystallography Open Database"}, "values": {"filled_shells": {"Pr 5d": {"electrons_per_atom": 1.1, "centre_eV": -3.0, "lower_mark_eV": -4.6, "upper_mark_eV": -1.4}, "Bi 6s": {"electrons_per_atom": 1.8, "centre_eV": -8.69, "lower_mark_eV": -10.4, "upper_mark_eV": -1.6}, "Bi 6p": {"electrons_per_atom": 1.5, "centre_eV": -3.55, "lower_mark_eV": -5.1, "upper_mark_eV": -1.6}, "O 2p": {"electrons_per_atom": 5.0, "centre_eV": -2.41, "lower_mark_eV": -4.8, "upper_mark_eV": -1.0}, "I 5p": {"electrons_per_atom": 5.5, "centre_eV": -1.3, "lower_mark_eV": -3.2, "upper_mark_eV": -0.3}}, "shares_within_0.3_eV_of_the_valence_band_top_percent": {"I 5p": 76, "O 2p": 17, "Bi 6s": 5, "Bi 6p": 1, "the rest": 1}, "shares_within_0.3_eV_of_the_conduction_band_bottom_percent": {"Bi 6p": 75, "I 5p": 4, "O 2p": 4, "Pr 5d": 2, "Bi 6s": 1, "the rest": 14}, "shares_of_the_highest_filled_state_percent": {"I 5p": 99, "O 2p": 1, "the rest": 1}, "shares_of_the_lowest_empty_state_percent": {"Bi 6p": 79, "O 2p": 3, "Pr 5d": 2, "Bi 6s": 1, "the rest": 15}}, "ground_state": {"method": "r²SCAN", "program": "our DFT code", "energy_above_hull_meV_per_atom": 0, "magnetic_order_without_4f_moments": "none"}, "notes_on_the_results": {"notes": ["The remaining notes are on the crystal's structure and ground state.", "The ground state's band edges weren't searched for again with spin–orbit coupling, so its gap with that may be too wide."]}, "run_times": {"this_property": ["Our DFT code, r²SCAN single point with density of states (8 atoms, 147 k-points, 1,176-point k-mesh for the density of states): 7 s on 16 vCPUs (AMD EPYC)."]}}